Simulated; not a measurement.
{"formula": "Ni2PtCu3", "space_group": "R-3m", "property": "plasma frequency and Fermi velocity", "method": {"name": "r²SCAN", "program": "The DFT code and BoltzTraP2 26.3.1", "known_error": "In our tests on 28 metals, its plasma frequencies missed the measured ones by 13% in the median and were mostly too high, most of all in the magnets Fe and FeSn, at 1.7 and 2.6 times the measured."}, "notes": ["BoltzTraP2 interpolated the bands from 1169 irreducible k-points. The sums over the Fermi surface are at 300 K, without spin–orbit coupling. The plasma frequency is Drude's, unscreened. All electrons are taken to have one mean free path λ, which isn't calculated. Correlations that make electrons heavier are left out.", "These are the figures of the magnetic order that is given, and can change much with that order.", "The remaining notes are on the crystal's structure and ground state.", "r²SCAN can give a metal moments that are too large, or that the real one lacks, and can choose the wrong order."], "caution": "The crystal's structure or ground state is in some doubt; see the notes after the results.", "structure": {"cell": {"a": 5.115, "c": 18.914}, "sites": [["Ni", "3a", 0, 0, 0], ["Ni", "9e", 0.5, 0, 0], ["Pt", "6c", 0, 0, 0.2237], ["Cu", "18h", 0.1658, 0.8342, 0.5578]], "relaxed_in": "r²SCAN", "starting_structure": "a calculated one from the Alexandria database"}, "values": {"plasma_frequency_eV": 4.82, "rms_fermi_velocity_1e5_m_per_s": 3.95, "resistivity_times_mean_free_path_1e-16_ohm_m2": 9.93, "lowest_plasma_frequency_eV": 4.48, "highest_plasma_frequency_eV": 4.98, "resistivity_times_mean_free_path_along_best_axis_1e-16_ohm_m2": 9.56, "resistivity_times_mean_free_path_along_worst_axis_1e-16_ohm_m2": 10.8, "spin_polarisation_of_current_percent": 31}, "ground_state": {"method": "r²SCAN", "program": "dft", "energy_above_hull_meV_per_atom": 64, "magnetic_order": "ferromagnetic", "kind_of_order_is_decided_in_this_method": false}, "notes_on_the_results": {"notes": ["The plasma frequency is 4.98 eV in the ab plane and 4.48 along c, with a root mean square of 4.82.", "The resistivity times λ is 9.56 × 10⁻¹⁶ Ω m² in the ab plane and 10.8 along c, with a harmonic mean of 9.93.", "The mean plasma frequency is 3.89 eV for the majority spin and 2.84 eV for the minority spin, which add in squares. In these sums the two spins have 0.16 and 0.52 states per eV and atom, with root-mean-square velocities of 6.56 and 2.67 × 10⁵ m/s. With one relaxation time, the current's spin polarisation is 31%, in favour of the majority spin.", "The remaining notes are on the crystal's structure and ground state.", "The magnetic order is undecided, since the lowest states are too close to rank with confidence."]}, "run_times": {"this_property": ["r²SCAN single point with band energies, 11 runs (12 atoms, 784 k-points, spin-polarised): from 24 s (bands at 165 k-points) to 52 s (bands at 292 k-points) on 16 vCPUs, summing to 6.6 min.", "BoltzTraP2, band interpolation and Boltzmann transport, 4 runs (12 atoms, 18 bands): from 15 s (72 irreducible k-points) to 35 s (1,169 irreducible k-points) on 4 vCPUs (AMD EPYC), summing to 93 s.", "Together these used 1.9 vCPU-hours."]}}